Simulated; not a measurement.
{"formula": "CoP3O9", "space_group": "P-1", "property": "magnetic ground state among collinear orders", "method": {"name": "r²SCAN+U (U = 2.3 eV on Co)", "program": "dft", "known_error": "On oxides and halides with a U in our tests, it told rightly whether a magnet has a net moment or is an antiferromagnet in 158 of 184, missed measured ordered moments by 0.3 μB on average, and gave an order to 10 of 11 that really have none. Its competing phases and elements may have used any of our builds. Put on one zero, their energies agreed within 0.13 meV per atom in nine of ten, but about one magnetic run in fifty ended in another state."}, "notes": ["The moments are spins alone, and a site's is that within a sphere whose radius is about 0.4 of its atom's shortest bond.", "A label such as Co1 counts that element's sites, in the structure's order.", "In our tests on oxides, the gap in r²SCAN with a U missed measured ones by 0.5 eV on average, and was about as often too wide as too narrow."], "caution": "Some of these results are doubtful; see the notes after them.", "structure": {"cell": {"a": 9.432, "b": 9.37, "c": 9.439, "alpha": 109.39, "beta": 105.69, "gamma": 108.76}, "sites": [["Co", "2i", 0.087, 0.2954, 0.1955], ["Co", "2i", 0.2534, 0.7795, 0.7298], ["P", "2i", -0.0042, 0.6096, 0.35], ["P", "2i", 0.0698, 0.8183, 0.1862], ["P", "2i", 0.1868, 0.0937, 0.9336], ["P", "2i", 0.2991, 0.4462, 0.5916], ["P", "2i", 0.4146, 0.6423, 0.286], ["P", "2i", 0.4933, 0.8347, 0.0904], ["O", "2i", 0.0231, 0.6464, 0.208], ["O", "2i", 0.0304, 0.5704, 0.6916], ["O", "2i", 0.063, 0.7553, 1.0126], ["O", "2i", 0.1016, 0.1688, 0.8307], ["O", "2i", 0.1267, 0.9069, 0.8222], ["O", "2i", 0.1274, 0.7445, 0.5172], ["O", "2i", 0.1721, 0.3811, 0.6665], ["O", "2i", 0.1644, 0.1327, 0.09], ["O", "2i", 0.2126, 0.9649, 0.3263], ["O", "2i", 0.2219, 0.3327, 0.4082], ["O", "2i", 0.2556, 0.4803, 0.1916], ["O", "2i", 0.348, 0.6302, 0.6428], ["O", "2i", 0.3491, 0.7958, 0.9418], ["O", "2i", 0.3744, 0.1973, 0.9757], ["O", "2i", 0.4381, 0.6891, 0.1384], ["O", "2i", 0.4431, 0.4221, 0.6865], ["O", "2i", 0.4281, 0.9907, 0.7703], ["O", "2i", 0.4435, 0.7852, 0.431]], "relaxed_in": "r²SCAN+U (U = 2.3 eV on Co)", "starting_structure": "a calculated one from the Materials Project"}, "values": {"magnetic_order": "antiferromagnetic", "kind_of_order_is_decided_in_this_method": false, "net_moment_μB_per_formula_unit": 0.0, "site_moments_μB": {"Co1": [3.04, -3.04], "Co2": [3.06, -3.06], "O2": [0.07, -0.07], "O3": [0.15, -0.15], "O5": [0.08, -0.08], "O6": [0.1, -0.1], "O8": [0.07, -0.07], "O10": [0.1, -0.1], "O11": [0.08, -0.08], "O12": [0.07, -0.07], "O13": [0.11, -0.11], "O17": [0.07, -0.07]}, "list_of_orders": [{"order": "the ground state's order (spins opposed in none of the Co1–Co2 pairs at 3.38 Å, all of the Co1–Co1 pairs at 4.93 Å, all of the Co1–Co2 pairs at 4.94 Å and none of the Co1–Co1 pairs at 6.42 Å)", "energy_meV_per_magnetic_atom": -7.2}, {"order": "spins opposed in none of the Co1–Co2 pairs at 3.38 Å, all of the Co1–Co1 pairs at 4.93 Å, all of the Co1–Co2 pairs at 4.94 Å and all of the Co1–Co1 pairs at 6.42 Å", "energy_meV_per_magnetic_atom": -6.9}, {"order": "spins opposed in none of the Co1–Co2 pairs at 3.38 Å, none of the Co1–Co1 pairs at 4.93 Å, all of the Co1–Co2 pairs at 4.94 Å and none of the Co1–Co1 pairs at 6.42 Å", "energy_meV_per_magnetic_atom": -5.8}, {"order": "spins opposed in all of the Co1–Co2 pairs at 3.38 Å, none of the Co1–Co1 pairs at 4.93 Å, all of the Co1–Co2 pairs at 4.94 Å and none of the Co1–Co1 pairs at 6.42 Å", "energy_meV_per_magnetic_atom": -5.3}, {"order": "parallel spins", "energy_meV_per_magnetic_atom": 0}]}, "ground_state": {"method": "r²SCAN+U", "program": "dft", "energy_above_hull_meV_per_atom": 65}, "notes_on_the_results": {"notes": ["By their coarse meshes of k-points, the list's energies can be several meV off.", "The crystal's relaxation moved far from the starting structure.", "The crystal lies 65 meV per atom above another structure of this formula, one from the Materials Project in space group Pbcm.", "Spins are parallel out to 3.38 Å, and opposed in all of the Co1–Co1 pairs at 4.93 Å and in all of the Co1–Co2 pairs at 4.94 Å. The spins form alternating (011) layers, 4.7 Å apart.", "This is the lowest state found from 35 collinear starts. The list's distances and energies, per Co, are from rougher runs with fewer k-points, on the structure relaxed from parallel spins. With the full k-points, and relaxed only where that promised a gain, this state lies 7.2 meV per Co below parallel spins. Relaxing this order promised next to no gain, so its structure is the one to which the parallel start relaxed. The list leaves out further states, from −5.5 up.", "The electrons with a U may settle in several states, and this is the lowest that a search found in this cell."]}}